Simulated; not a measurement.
{"series": "Selective deposition: a molecule's loss from a layer of BuSH [butanethiol] on bare cubic TaN(100), distorted, by each co-reactant", "what_changes": "the co-reactant", "about": "These values are gathered from the members' own records, and the series may have further members that aren't given here. A pair of members is compared in the methods that have both. The methods disagree on it if two put it in opposite orders, each by more than any stated margin, and it's otherwise too close to tell if one is within that margin. Signs are counted likewise. A percentage is null where the mean size is within the margin. Agreement between methods doesn't show that they're right.", "quantities": [{"quantity": "the energy of the fastest reaction's top, from the reactants, in eV", "methods_and_checks": ["Each member is the first loss from one small, full layer, of a molecule from its better-held half (or of the nearest pairs, for a disulfide). A molecule's going back as it came is left out of the losses by heat. Which sorts were searched depends on what lies near those molecules, such as a proton of the face's, so a difference between members may be their packings' doing. A lower path, or another reaction altogether, may exist. Plane-wave PAW DFT on slabs in the DFT code. Learned potentials proposed the structures, r²SCAN+rVV10 converged them, and any other method is a single point on those. Energies have no zero-point terms. The fastest of the searched reactions is taken for each member, by transition-state theory at 250 °C and 10 Pa, so its sort can change along the series. No rate can exceed the gas's collisions with a site. A star marks what is bound to the surface, and an amorphous face is one small patch, whose sites may not be typical. A product can fall back until its by-product leaves, or until a further step uses it up, which is assumed to take a second. An H atom that splits off an arriving molecule on a metal is assumed not to return. This method's transition states missed our check against measurements: r²SCAN+rVV10 put 18 of 19, mostly of small molecules on silicon and metals, lower against the gas than experiments do, and was off by 0.38 eV on average (76% of their mean size, or 3.7 decades in a rate at 250 °C), and rev-vdW-DF2 by 0.30 eV (59%). A second check judged r²SCAN+rVV10's mean errors by pass marks that we fixed beforehand. Its measurements are mostly of small molecules, and its desorptions mostly of weakly bound ones, near 200 K. The 55 free-energy barriers to desorption from metals were 22% off, mostly too high, which passes, but is no better than guessing one value for all (rev-vdW-DF2 was 30% off, mostly too low, and misses). Without Au and Ag r²SCAN+rVV10's error is 32%, which would miss. The 31 on bare oxides and graphite were 18% off, which passes (rev-vdW-DF2 was 29% off, and misses). The 20 prefactors of desorption were 1.5 decades off, mostly too high, which only just passes, but is no better than guessing one value for all. The 16 free-energy barriers to a first reaction on metals were 26% off, mostly too low, which misses (rev-vdW-DF2 was 26% off, mostly too low, and misses). The 14 free-energy barriers to a layer's decomposition on metals were 51% off, mostly too high, which misses, and is no better than guessing one value for all (rev-vdW-DF2 was 50% off, and misses). The worst was four times too high, in a perfect layer that left its fragments no free site, and 3 more layers gave no value. The 10 chances that a precursor reacts at a collision were 4.2 decades off, too high in 8, which misses, and is no better than guessing one value for all (rev-vdW-DF2 was 4.0 decades off, too high in 8, and misses). About half of those references are our estimates from the dose that saturates a face, whereas the calculation is for its best site. The 12 chances that H₂ or CH₄ reacts at a collision with a metal were 1.6 decades off, too high in 12, which passes (rev-vdW-DF2 was 1.0 decades off, too high in 10, and passes). The 43 full layers' densities were 27% off, which misses. On metals the outcome was right for 42 of 43 molecules that react on heating, and 18 of 27 that leave whole, which misses. Another 5 of its slowest cases hadn't ended. No rate was checked for a precursor of Mo, Ru or Hf, on a native oxide, or for any precursor on a layer. These are calculated steps on ideal slabs, and no forecast of whether or where a film grows, even where the methods agree. A rule that we built on such steps called 22 of 50 published cases of selective deposition rightly (44%), where always saying “no selectivity” gets 25. Our TaN(100) has only three planes, which may be too few. "], "members": [{"member": "H₂ [hydrogen]", "note": "C₄H₉S* + H₂ → BuSH + H*. Its top is no saddle, but a structure on the way that stands in for one, so it's rough. An estimate of a top's vibrations is raised by 0.07 eV at 500 K, which is the median excess of the calculated ones in like losses. In r²SCAN+rVV10 its products lie 0.47 eV above that top, which can matter more to its rate.", "r²SCAN+rVV10": 1.48, "rev-vdW-DF2": 1.65, "optB88-vdW": 1.73}, {"member": "NH₃ [ammonia]", "note": "C₄H₉S* + NH₃ → BuSH + NH₂*. In r²SCAN+rVV10 its products lie 1.19 eV above that top, which can matter more to its rate. The face has rearranged under the bound molecule, in that 1 of its Ta–S bonds parted. The binding includes that, and no barrier to it was searched for. ", "r²SCAN+rVV10": 0.63, "rev-vdW-DF2": 0.9, "optB88-vdW": 0.93}], "agreement": {"margin": 0.03, "all methods": {"on_each_member's_sign": {"agree": 2, "disagree": 0}, "on_each_pair's_order": {"agree": 1, "disagree": 0}}, "rev-vdW-DF2 against r²SCAN+rVV10": {"on_each_member's_sign": {"agree": 2, "disagree": 0}, "on_each_pair's_order": {"agree": 1, "disagree": 0}, "mean_difference": 0.22, "mean_absolute_difference_as_percent_of_the_mean_size": 20.9, "mean_absolute_difference_in_changes_between_members_as_percent_of_their_mean_size": 11.8}, "optB88-vdW against r²SCAN+rVV10": {"on_each_member's_sign": {"agree": 2, "disagree": 0}, "on_each_pair's_order": {"agree": 1, "disagree": 0}, "mean_difference": 0.275, "mean_absolute_difference_as_percent_of_the_mean_size": 26.1, "mean_absolute_difference_in_changes_between_members_as_percent_of_their_mean_size": 5.9}}}, {"quantity": "the fastest reaction's effective free-energy barrier G at 250 °C and 10 Pa, in eV, such that its rate for a site is (kT/h) exp(−G/kT)", "methods_and_checks": ["Each member is the first loss from one small, full layer, of a molecule from its better-held half (or of the nearest pairs, for a disulfide). A molecule's going back as it came is left out of the losses by heat. Which sorts were searched depends on what lies near those molecules, such as a proton of the face's, so a difference between members may be their packings' doing. A lower path, or another reaction altogether, may exist. Plane-wave PAW DFT on slabs in the DFT code. Learned potentials proposed the structures, r²SCAN+rVV10 converged them, and any other method is a single point on those. Energies have no zero-point terms. The fastest of the searched reactions is taken for each member, by transition-state theory at 250 °C and 10 Pa, so its sort can change along the series. No rate can exceed the gas's collisions with a site. A star marks what is bound to the surface, and an amorphous face is one small patch, whose sites may not be typical. A product can fall back until its by-product leaves, or until a further step uses it up, which is assumed to take a second. An H atom that splits off an arriving molecule on a metal is assumed not to return. This method's transition states missed our check against measurements: r²SCAN+rVV10 put 18 of 19, mostly of small molecules on silicon and metals, lower against the gas than experiments do, and was off by 0.38 eV on average (76% of their mean size, or 3.7 decades in a rate at 250 °C), and rev-vdW-DF2 by 0.30 eV (59%). A second check judged r²SCAN+rVV10's mean errors by pass marks that we fixed beforehand. Its measurements are mostly of small molecules, and its desorptions mostly of weakly bound ones, near 200 K. The 55 free-energy barriers to desorption from metals were 22% off, mostly too high, which passes, but is no better than guessing one value for all (rev-vdW-DF2 was 30% off, mostly too low, and misses). Without Au and Ag r²SCAN+rVV10's error is 32%, which would miss. The 31 on bare oxides and graphite were 18% off, which passes (rev-vdW-DF2 was 29% off, and misses). The 20 prefactors of desorption were 1.5 decades off, mostly too high, which only just passes, but is no better than guessing one value for all. The 16 free-energy barriers to a first reaction on metals were 26% off, mostly too low, which misses (rev-vdW-DF2 was 26% off, mostly too low, and misses). The 14 free-energy barriers to a layer's decomposition on metals were 51% off, mostly too high, which misses, and is no better than guessing one value for all (rev-vdW-DF2 was 50% off, and misses). The worst was four times too high, in a perfect layer that left its fragments no free site, and 3 more layers gave no value. The 10 chances that a precursor reacts at a collision were 4.2 decades off, too high in 8, which misses, and is no better than guessing one value for all (rev-vdW-DF2 was 4.0 decades off, too high in 8, and misses). About half of those references are our estimates from the dose that saturates a face, whereas the calculation is for its best site. The 12 chances that H₂ or CH₄ reacts at a collision with a metal were 1.6 decades off, too high in 12, which passes (rev-vdW-DF2 was 1.0 decades off, too high in 10, and passes). The 43 full layers' densities were 27% off, which misses. On metals the outcome was right for 42 of 43 molecules that react on heating, and 18 of 27 that leave whole, which misses. Another 5 of its slowest cases hadn't ended. No rate was checked for a precursor of Mo, Ru or Hf, on a native oxide, or for any precursor on a layer. These are calculated steps on ideal slabs, and no forecast of whether or where a film grows, even where the methods agree. A rule that we built on such steps called 22 of 50 published cases of selective deposition rightly (44%), where always saying “no selectivity” gets 25. Our TaN(100) has only three planes, which may be too few. "], "members": [{"member": "H₂ [hydrogen]", "note": "C₄H₉S* + H₂ → BuSH + H*. Its top is no saddle, but a structure on the way that stands in for one, so it's rough. An estimate of a top's vibrations is raised by 0.07 eV at 500 K, which is the median excess of the calculated ones in like losses. In r²SCAN+rVV10 its products lie 0.47 eV above that top, which can matter more to its rate. In r²SCAN+rVV10 that rate is 10^-11.4 s⁻¹.", "r²SCAN+rVV10": 2.54, "rev-vdW-DF2": 2.7, "optB88-vdW": 2.79}, {"member": "NH₃ [ammonia]", "note": "C₄H₉S* + NH₃ → BuSH + NH₂*. In r²SCAN+rVV10 its products lie 1.19 eV above that top, which can matter more to its rate. In r²SCAN+rVV10 that rate is 10^-9.4 s⁻¹. The face has rearranged under the bound molecule, in that 1 of its Ta–S bonds parted. The binding includes that, and no barrier to it was searched for. ", "r²SCAN+rVV10": 2.33, "rev-vdW-DF2": 2.48, "optB88-vdW": 2.72}], "agreement": {"margin": 0.05, "all methods": {"on_each_member's_sign": {"agree": 2, "disagree": 0}, "on_each_pair's_order": {"agree": 1, "disagree": 0}}, "rev-vdW-DF2 against r²SCAN+rVV10": {"on_each_member's_sign": {"agree": 2, "disagree": 0}, "on_each_pair's_order": {"agree": 1, "disagree": 0}, "mean_difference": 0.155, "mean_absolute_difference_as_percent_of_the_mean_size": 6.4, "mean_absolute_difference_in_changes_between_members_as_percent_of_their_mean_size": 4.8}, "optB88-vdW against r²SCAN+rVV10": {"on_each_member's_sign": {"agree": 2, "disagree": 0}, "on_each_pair's_order": {"agree": 1, "disagree": 0}, "mean_difference": 0.32, "mean_absolute_difference_as_percent_of_the_mean_size": 13.1, "mean_absolute_difference_in_changes_between_members_as_percent_of_their_mean_size": 66.7}}}]}